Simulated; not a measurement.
{"what": "The least recoil energy that knocks ZnCl off a surface, as in sputtering and in the ion step of plasma atomic layer etching", "surface": "a rearranged form of amorphous InGaZnO₄ with OH, then modified (added HCl: 6 in the cell, or 5.2 per nm²)", "kick": "It's given to the group ZnCl, led by its Zn, along the outward normal. All its atoms get the same velocity, whereas a real collision usually hits one. Of a recoil of the Zn alone, only 65% would be the motion of the group as a whole, so its threshold could be quite different.", "series": "Other records change the material, its ending, the modifier, its coverage, the kicked atoms or the angle.", "method": "Born–Oppenheimer molecular dynamics in plane-wave PAW DFT, with r²SCAN in VASP, a cutoff of 400 eV and no dipole correction. It has Γ alone, Gaussian smearing of 0.08 eV, whose free energy it follows, and the PAW files Cl, Ga_d, H, In_d, O and Zn.", "search": "The kicked atoms are given one common velocity, and the rest start still, at 0 K. Velocity Verlet moves them on VASP's forces, with no thermostat and a time step that keeps each move under about 0.1 Å. As bonds stretch, the electrons are solved again from spin-polarised starts, and a lower state is taken. A trial near the threshold then goes back to about where that state became the lower. The energy that it still gains is added to the outward motion of the kicked atoms and their ligands. A trial ends once the leading atom has turned back, or has come clear, with whatever it carries, by 2.5 Å more than the covalent radii's sum and at least 4 Å, or by 0.8 Å less once it's over the whole slab and pulled by under 0.2 eV/Å. One that does neither in 1.6 ps or 700 steps, or that nears the slab's next image, counts as not leaving. One that is clear counts as leaving if it has energy to spare. That is its kinetic energy along the normal, less the binding that remains and the numerical drift of the total energy, of which a hot molecule, or one with atoms that weren't kicked, is charged only its rise's share. The binding comes from the slab and the fragment calculated apart, each neutral and as it stands. Kicks are tried until one that takes it off and one that doesn't lie within 6%. That assumes that a stronger kick never does less, which can fail where the atom runs into others or can take them with it. Where that seemed likely, a weaker kick was tried too.", "limits": "This is one site and one direction, and counts only the first flight. What leaves is taken to be neutral, and the electrons stay in their lowest state that was found. Their total spin is free to change, which a real flight may be too quick for, and would then cost more. There are no vibrations, which would spread the threshold, and no spin–orbit coupling, which would lower it for a heavy open-shell atom. It isn't the ion energy at which sputtering begins, since an ion passes on only part of its energy, and that has to be turned outwards.", "check_against_measurements": "Three thresholds in r²SCAN were checked against electron-beam damage. A threshold's largest part is the energy to free an atom, which was checked by 24 elements' cohesive energies, without zero-point or spin–orbit terms. In r²SCAN those are a mean of 0.36 eV (6%) off, and the differences between elements 0.51 eV (25%), of which 94% have the right sign. The three thresholds meet the marks that were set beforehand, and those differences miss theirs, of 20%. Neither check has a surface of this sort, so it's unchecked.", "slab": "Ga₁₂In₁₂Zn₁₂Cl₆H₂₀O₅₅, over 116 Å². The slab was cut from a glass that the learned potential PET-MAD-S 1.6 quenched from the melt, and that r²SCAN+rVV10 relaxed to zero stress. Its lower part is held, and carries three split water molecules. That potential placed the water, and annealed the slab, and r²SCAN+rVV10 then chose among several forms. This is one patch of 1.2 nm² of one glass, whose sites differ from each other and from other patches'. All that, and any count in its name, describes the surface as it was first made. A further search with nothing added, on learned potentials and then in DFT, found a rearranged form, which is the start here. Its energy against the first, in eV a cell, is -0.44 in r²SCAN+rVV10, -0.20 in RPBE and -0.43 in rev-vdW-DF2. Back bonds broken: 3 Ga–O, 2 In–O and 1 Zn–O. New ones: 2 In–O, 1 Ga–O and 1 Zn–O. A real surface needn't have this form. The modified layer is the lowest, in r²SCAN+rVV10 in our DFT code, of those that learned potentials proposed after 8,486 trial structures. A plasma leaves a layer that is less ordered, and often thicker. Its lattice is r²SCAN+rVV10's, from our DFT code. Its free atoms were relaxed in r²SCAN in VASP, to a largest force of 0.03 eV/Å.", "threshold_in_r²SCAN": {"eV": 4.11, "between_eV": [4.022, 4.243], "found": "where the spare energy vanishes, by interpolation", "the_Zn_leaves_just_above_it_as": "ZnCl₂"}, "the_kicked_atoms": {"about": "In r²SCAN, before the kick. Bonds are judged by distance, up to 1.25 times the covalent radii's sum, but none is counted between a compound's cations, and only one for an H on a non-metal. Bader's charges scatter by about 0.1 e between like atoms.", "kicked_mass_Da": 100.8, "depth_of_the_Zn_under_the_highest_atom_Å": 1.47, "bonds_to_the_rest_Å": {"Zn–O": [1.95], "Zn–Cl": [2.3, 2.35]}, "bonds_within_the_group_Å": {"Zn–Cl": [2.19]}, "Bader_charges_e": {"the_kicked_Zn": 1.19, "the_whole_group": 0.55, "mean_of_the_atoms_that_hold_it": {"Cl": -0.62, "O": -1.29}}, "the_slab's_gap_on_these_k_points_eV": 2.18}, "frozen_removal_energy": {"about": "The energy to take the kicked atoms far away with every atom frozen, theirs and the slab's, as single points on the r²SCAN structure. The slab and the free atoms are each neutral, and each the lowest that a few starting spins led to. The other methods start from r²SCAN's electronic states, and only rVV10 has long-range dispersion. Nothing relaxes, so it's more than a desorption energy.", "eV": {"r²SCAN": 6.12, "r²SCAN+rVV10": 6.36, "PBEsol": 5.99, "RPBE": 4.83, "HSE06": 6.19}, "the_methods": "agree that it costs energy", "spread_eV": 1.53, "spread_%_of_r²SCAN's": 25.0, "moments_in_r²SCAN_μB": {"free ZnCl": 1, "the slab that is left": 1.0}}, "trials_in_r²SCAN": [{"kick_eV": 4.022, "outcome": "ZnCl₂ comes clear, but would fall back", "after_fs": 273, "steps_calculated": 182, "highest_rise_of_the_group's_centre_Å": 2.99, "kinetic_energy_along_the_normal_eV": 0.12, "binding_that_remains_eV": 0.16, "spare_eV": -0.06, "drift_of_the_total_energy_%_of_the_kick": 3.3}, {"kick_eV": 4.243, "outcome": "ZnCl₂ leaves", "after_fs": 235, "steps_calculated": 157, "highest_rise_of_the_group's_centre_Å": 3.09, "binding_that_remains_eV": 0.18, "spare_eV": 0.09, "drift_of_the_total_energy_%_of_the_kick": 3.0}, {"kick_eV": 5.36, "outcome": "ZnCl₂ leaves", "after_fs": 174, "steps_calculated": 116, "highest_rise_of_the_group's_centre_Å": 3.34, "kinetic_energy_along_the_normal_eV": 1.22, "binding_that_remains_eV": 0.16, "spare_eV": 1.02, "drift_of_the_total_energy_%_of_the_kick": 2.1}, {"kick_eV": 8.872, "outcome": "ZnCl₂ leaves", "after_fs": 144, "steps_calculated": 96, "highest_rise_of_the_group's_centre_Å": 4.22, "kinetic_energy_along_the_normal_eV": 3.79, "binding_that_remains_eV": 0.01, "spare_eV": 3.71, "drift_of_the_total_energy_%_of_the_kick": 1.5}], "the_slowest_flight_that_left": {"about": "In r²SCAN, after the kick of 4.243 eV. The rise, the kinetic energy and the pull are along the normal, for the centre of mass of the kicked atoms with any ligands that hung on them, less any that have broken away. Their moment is that within the PAW spheres, which hold only part of it.", "columns": ["fs", "rise_Å", "kinetic_energy_eV", "the_cell's_potential_energy_eV", "pull_back_eV_per_Å", "moment_μB"], "rows": [[19.3, 0.53, 3.52, 0.66, 2.07, 0.0], [40.3, 1.03, 2.38, 1.57, 2.38, 0.0], [65.8, 1.5, 1.31, 2.26, 2.13, 0.0], [106.3, 2.02, 0.66, 2.76, -0.1, 0.0], [154.3, 2.51, 0.34, 2.94, 1.01, 0.0], [223.3, 3.0, 0.29, 2.67, 0.1, 0.0]], "hardest_pull_eV_per_Å": 2.41, "at_a_rise_of_Å": 0.93, "as_ZnCl₂_comes_clear": {"angle_from_the_normal_deg": 45, "kinetic_energy_of_its_sideways_motion_eV": 0.31, "kinetic_energy_of_its_rotation_and_vibration_eV": 0.4, "kinetic_energy_of_the_slab_eV": 0.67, "largest_move_of_an_atom_of_the_slab_Å": 0.63}}, "tests_of_the_method": {"The frozen removal energy in r²SCAN on a shifted 2×2 mesh": {"eV": 6.13, "difference_eV": 0.01, "difference_%": 0.1}}, "structure": {"about": "In Å, with atoms counted from 0.", "cell": [[10.829, 0.0, 0.0], [0.318, 10.751, 0.0], [0.0, 0.0, 27.6]], "symbols": ["O", "O", "Zn", "Zn", "O", "In", "In", "O", "O", "O", "Zn", "O", "O", "In", "Ga", "Ga", "O", "O", "O", "O", "O", "Zn", "O", "In", "In", "O", "O", "O", "O", "In", "O", "In", "Zn", "O", "Ga", "Zn", "In", "O", "Zn", "O", "O", "H", "H", "O", "H", "H", "O", "H", "H", "In", "O", "O", "O", "O", "Ga", "O", "O", "Zn", "O", "O", "Ga", "O", "O", "O", "Ga", "Ga", "In", "Zn", "In", "Ga", "Ga", "O", "O", "O", "O", "Ga", "O", "O", "O", "H", "O", "O", "H", "H", "H", "H", "H", "Cl", "Cl", "Zn", "In", "O", "O", "O", "O", "Zn", "Zn", "O", "Ga", "Ga", "O", "O", "O", "O", "H", "O", "H", "H", "H", "H", "Cl", "H", "Cl", "H", "Cl", "Cl", "H"], "positions": [[8.868, 9.608, 3.05], [4.489, 2.702, 5.114], [3.717, 7.121, 3.902], [6.086, 3.032, 4.03], [6.423, 4.947, 3.963], [3.377, 4.463, 5.578], [2.622, 1.39, 5.402], [1.716, 3.176, 5.243], [3.888, 10.652, 4.162], [0.259, 7.92, 5.051], [0.766, 6.134, 4.088], [2.601, 5.678, 4.016], [10.501, 5.272, 5.447], [7.698, 0.346, 4.124], [4.83, 9.322, 5.173], [9.493, 8.29, 4.071], [5.386, 7.717, 4.442], [3.435, 8.628, 6.243], [8.09, 4.944, 6.619], [6.345, 10.305, 5.376], [8.415, 7.617, 5.45], [1.709, 9.127, 5.236], [9.246, 10.39, 5.787], [6.727, 6.307, 5.645], [10.23, 7.105, 6.838], [7.258, 2.042, 5.269], [2.184, 5.177, 7.183], [3.678, 0.929, 7.12], [9.913, 2.411, 6.734], [0.573, 3.853, 6.89], [4.987, 5.459, 6.582], [7.68, 9.351, 6.783], [4.381, 7.154, 7.381], [0.994, 0.127, 5.881], [10.218, 0.599, 6.681], [8.079, 2.971, 6.749], [5.629, 1.426, 6.6], [6.286, 7.765, 7.385], [2.419, 8.978, 7.968], [6.467, 2.804, 7.964], [10.09, 6.826, 2.95], [9.985, 6.903, 2.0], [9.552, 5.044, 5.396], [6.706, 1.677, 2.732], [6.159, 1.301, 2.038], [6.772, 5.285, 3.134], [2.513, 8.651, 3.381], [1.832, 8.44, 2.737], [3.297, 10.146, 3.561], [2.288, 5.437, 9.232], [0.532, 8.53, 7.849], [3.321, 7.392, 8.907], [10.37, 5.419, 8.195], [7.051, 5.727, 9.16], [10.21, 9.345, 9.053], [8.727, 8.337, 8.385], [6.423, 0.029, 8.164], [5.662, 4.625, 8.265], [2.486, 10.399, 9.268], [1.511, 2.392, 8.321], [2.926, 1.24, 8.779], [9.866, 0.367, 8.521], [4.31, 1.611, 9.993], [8.689, 3.111, 9.552], [8.693, 4.951, 8.777], [7.06, 7.598, 9.196], [6.867, 1.616, 9.656], [4.14, 8.147, 10.528], [10.647, 2.245, 9.522], [4.521, 3.296, 10.75], [8.03, 3.822, 11.434], [0.871, 3.99, 10.546], [6.351, 3.14, 11.017], [5.801, 8.994, 9.824], [9.116, 5.305, 10.878], [0.092, 5.58, 11.487], [7.511, 5.059, 12.816], [3.445, 3.541, 12.242], [1.184, 6.687, 10.471], [1.667, 7.424, 10.944], [2.731, 0.868, 12.229], [4.117, 4.472, 9.425], [3.855, 7.598, 14.031], [6.143, 10.158, 8.699], [3.475, 4.483, 12.495], [6.572, 5.179, 13.033], [0.718, 5.138, 13.891], [4.771, 6.441, 12.031], [5.759, 10.077, 13.005], [9.346, 0.5, 11.944], [1.385, 2.794, 12.372], [7.729, 7.886, 11.018], [0.264, 1.236, 11.29], [10.145, 7.103, 12.448], [7.725, 0.166, 10.858], [10.157, 7.969, 14.192], [1.704, 10.334, 11.065], [10.571, 9.385, 10.858], [8.349, 6.67, 12.235], [6.898, 9.524, 11.287], [13.831, 0.105, 14.583], [8.921, 2.506, 12.418], [13.398, 8.667, 11.579], [0.928, 4.839, 12.991], [13.535, 8.501, 12.539], [3.107, 8.184, 14.234], [2.218, 0.511, 14.993], [10.431, 8.535, 11.357], [2.934, 0.521, 13.21], [3.556, 0.929, 11.702], [11.463, 7.001, 15.661], [2.435, 7.667, 14.731], [9.857, -0.494, 13.956], [3.247, 9.877, 14.635], [7.831, 7.632, 14.339], [0.848, 2.292, 14.677], [8.943, 2.685, 13.37]], "held_atoms": [0, 1, 2, 3, 4, 5, 6, 7, 8, 9, 10, 11, 12, 13, 14, 15, 16, 17, 18, 19, 20, 21, 22, 23, 24, 25, 26, 27, 28, 29, 30, 31, 32, 33, 34, 35, 36, 37, 38, 39, 40, 41, 42, 43, 44, 45, 46, 47, 48], "kicked_atoms": [95, 110], "direction_of_the_kick": [0, 0, 1], "moves_of_over_0.2_Å_by_the_end_of_the_trial_at_4.243_eV": {"Ga 70": [-0.06, 0.11, 0.3], "Ga 75": [0.21, -0.16, 0.2], "O 76": [0.03, 0.33, 0.06], "O 78": [0.12, -0.1, 0.13], "H 82": [-0.41, -0.47, -0.11], "H 85": [0.01, 0.45, -0.13], "H 86": [0.03, -0.4, 0.18], "Cl 88": [0.21, -0.33, 0.31], "Zn 89": [-0.02, 0.19, 0.24], "O 91": [0.19, 0.09, -0.03], "O 93": [0.16, -0.3, 0.21], "Zn 95": [-1.19, 0.22, 3.07], "Ga 98": [0.31, 0.01, -0.24], "O 100": [-0.23, -0.25, -0.03], "O 101": [0.01, 0.13, 0.19], "O 103": [0.22, -0.19, 0.2], "O 105": [-0.29, -0.34, -0.07], "H 106": [-0.29, -0.28, -0.1], "Cl 110": [-1.2, 2.05, 3.12], "H 111": [-0.47, -0.23, -0.34], "Cl 112": [-0.19, -0.18, -0.01], "H 113": [-0.21, -0.24, -0.06], "Cl 114": [-0.18, -0.46, 1.68], "H 116": [0.19, 0.11, 0.17]}}, "run_times": ["r²SCAN relaxation in VASP (117 atoms): 791 s on 32 vCPUs (AMD EPYC).", "single point in VASP (r²SCAN), 8 runs (114 to 117 atoms): 131 to 700 s each on 32 vCPUs (AMD EPYC, Intel Xeon).", "single points of a free atom or molecule in VASP, in several spin states (r²SCAN), 5 runs (2 to 3 atoms): 58 to 157 s each on 16 vCPUs (AMD EPYC, Intel Xeon).", "a leg of a r²SCAN trajectory in VASP, 7 runs (117 atoms): 937 to 4,994 s each on 32 vCPUs (AMD EPYC).", "single points in VASP (r²SCAN, r²SCAN+rVV10, PBEsol, RPBE), 2 runs (115 to 117 atoms): 325 to 794 s each on 32 vCPUs (AMD EPYC).", "single points of a free atom or molecule in VASP, in several spin states (r²SCAN, r²SCAN+rVV10, PBEsol, RPBE) (2 atoms): 72 s on 16 vCPUs (Intel Xeon).", "r²SCAN single point in VASP, with Bader's charges by critic2 (117 atoms): 160 s on 32 vCPUs (AMD EPYC).", "single points in VASP (r²SCAN, HSE06), 2 runs (115 to 117 atoms): 779 to 2,059 s each on 32 vCPUs (Intel Xeon).", "single points of a free atom or molecule in VASP, in several spin states (r²SCAN, HSE06) (2 atoms): 67 s on 16 vCPUs (Intel Xeon)."]}